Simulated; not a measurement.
{"formula": "HoNiIn", "space_group": "P-62m", "property": "Bader charges", "method": {"name": "r²SCAN, with Bader's analysis of the density", "program": "our DFT code", "known_error": "In our tests on ten compounds of lanthanides with 4f in the core, our DFT code's charge on the lanthanide was 0.03 to 0.08 e higher than VASP's, and no other element's differed by more."}, "notes": ["Sites are numbered by element in the order of the structure's list, and are given only where an element's atoms differ by 0.05 e or more.", "A Bader charge is not an oxidation state: in a salt it's usually smaller, and in an alloy it also counts how the atoms share the space.", "Our own script averages the atoms' charges, and gives any maximum of the density on a bond between two like atoms of a non-metal or metalloid to those atoms.", "Electrons between the atoms, as in an electride, count as an atom's unless the density has a maximum there.", "The remaining notes are on the crystal's structure and ground state.", "Ho is calculated as trivalent, with its 4f electrons held in the core, so their moment and levels are left out. Its PAW file is pslibrary's, regenerated with an added f projector that was set by agreement with VASP."], "caution": "The crystal's structure or ground state is in some doubt; see the notes after the results.", "values": {"mean_charges_e": {"Ho": 1.48, "Ni": -1.09, "In": -0.38}, "charges_of_unlike_sites_e": {"Ni1": -0.84, "Ni2": -1.22}, "mean_basin_volumes_Å3": {"Ho": 16.7, "Ni": 19.3, "In": 22.8}}, "structure": {"cell": {"a": 7.39, "c": 3.729}, "sites": [["Ho", "3f", 0.4109, 0, 0], ["Ni", "1a", 0, 0, 0], ["Ni", "2d", "1/3", "2/3", 0.5], ["In", "3g", 0.7454, 0, 0.5]], "relaxed_in": "r²SCAN", "starting_structure": "a calculated one from the Materials Project"}, "ground_state": {"method": "r²SCAN", "program": "our DFT code", "energy_above_hull_meV_per_atom": 5, "magnetic_order_without_4f_moments": "none"}, "notes_on_the_results": {"notes": ["The remaining notes are on the crystal's structure and ground state.", "Learned potentials relaxed some other structures of this formula and put them higher, and DFT didn't calculate them, so one may still be lower."]}, "run_times": {"this_property": ["Our DFT code, r²SCAN single point with Bader charges (9 atoms, 637 k-points): 30 s on 4 vCPUs (AMD EPYC)."]}}